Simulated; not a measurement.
{"what": "The passage of one O₂ molecule from the gas through monolayer h-BN with a divacancy.", "series": ["Gases through monolayer h-BN with a divacancy (the gas changes)", "O₂ through openings in monolayer h-BN (the opening changes)", "O₂ through sheets with a divacancy (the sheet changes)"], "method": "Plane-wave PAW DFT in VASP 6.6.1, with Gaussian smearing of 0.01 eV, and a correction of the energy for the cell's dipole. Structures, and every value that names no other method, are from r²SCAN+rVV10 on Γ alone, at its own lattice constant. Structures, paths and vibrations are on quicker settings (450 eV, coarser grids and softer datasets), and the values under energies are single points at 500 eV. At each minimum and top the next lower total moment was tried too. So was the next higher, if the free guest and the empty sheet have that much, if moments were opposed, or if the gap for turning a spin was under 1.2 eV. Where a low-lying state had two or more unpaired electrons on separate atoms, one start with those opposed was tried as well. The values of HSE06+D3(BJ), rev-vdW-DF2, RPBE+D3(0) are single points at those structures, from r²SCAN+rVV10's lowest spin state and any of another total within 0.4 eV, and not their own minima or saddles. D3 is added by the library dftd3, with no three-body term. The periodic cell is neutral, with one guest, and the sheet free-standing, with no substrate or field. Spin is collinear, with no spin–orbit coupling. Energies are static, with no zero-point or thermal terms, except where they say so.", "search": "The learned potential PET-MAD-S 1.6 proposed the structures. It relaxed the gas from 36 random places and turns within the sheet, each at a fixed height and within 2.1 Å of the defect's middle, and from ten above it. From 2 of the lowest of those in which the gas and the sheet stayed whole, it pulled the gas out to both sides, which gave 2 whole ways through. r²SCAN+rVV10 followed the lowest from end to end, by our own optimiser: each image was relaxed across the path, with a spring to its proposed place, and the saddles of any highest humps were then converged with no spring. A saddle's order was tested only in the gas's own vibrations. For its well, r²SCAN+rVV10 also relaxed the gas from just over that middle, in two turns. Minima were relaxed in r²SCAN+rVV10 with every atom free and the cell fixed. No way was tried on which the gas comes out in pieces or changes atoms with the sheet, and reactions weren't searched for, so a lower route or minimum may exist.", "lab_check": "This kind missed four of its five marks against measurements, in r²SCAN+rVV10, one of them only for want of two rates. The barriers out of bilayer silica's cage for Ar, Kr and Xe are 1% under, 11% over and 22% over those that we infer from release temperatures on Ru (Zhong et al., Adv. Funct. Mater. 29, 1806583), so their rise from Ar to Xe is 57% too steep. Ten wells on graphene are 19% deeper in all than values scaled from graphite's, and neon's twice as deep. Three wells' heights are within 4%. Of twelve measured limits on rates through perfect sheets, ten are met, and for two we have no rate. We found no measured barrier for a known vacancy, boundary or hole, so those are unchecked.", "known_errors": "The search can miss a lower path or minimum. Eight random cases were searched again, harder and from another seed: seven gave the same within 2 meV, and one a top 16% higher. In cells 1.8 times as large, three cases on graphene and h-BN had tops and wells within 7%. The other functionals are at the main one's lattice constant, so part of their spread is strain. In graphene and h-BN, RPBE gains about 0.8 eV for each Å by which the sheet's bonds lengthen in all, which can be most of a low barrier, and rev-vdW-DF2 a third of that. On the chalcogenides that turns the relaxations' noise into up to 0.01 eV, or all of helium's well. ", "definitions": "Energies count from the free, relaxed gas and the empty sheet, unless they say otherwise. The path runs from above the sheet to below it. A height is that of the gas's centre of mass over the sheet's middle plane, as that lies about the opening. A well is a minimum in which the gas is whole, and none of its atoms lies within 1.2 times their covalent radii's sum of one of the sheet's. A minimum that fails that test counts as bonded, but for a noble gas's. The energy that is simply called the well's is that of the lowest before the path's first hump, or where the faces are alike, of any deeper one after its last, whose mirror image would come first. One within the opening is any between the first and last humps, and can lie outside the sheet. The contacts are the shortest, and the tightest for the atoms' covalent radii, and needn't be whole shells. An element's widening is the mean move, away from the gas and within the sheet's plane, of its atom that is nearest to the gas and any up to 0.3 Å further. A tilt is the angle of the molecule's axis from the upward normal.", "empty_sheet": {"cell": "B35N35", "lattice_constant_A": 2.498, "faces_are_alike": true, "widest_straight_channel_radius_to_the_nuclei_A": 1.8, "buckling_A": 0.03, "cell_moment_muB": 0, "gap_between_the_cells_levels_at_Γ_eV": {"r²SCAN+rVV10": 2.36, "HSE06+D3(BJ)": 3.51}, "about": "It was relaxed from the lowest form that an earlier search, in our DFT code, had found from starts near the plain cut. One whose atoms have hopped to other sites could be lower.", "largest_move_as_the_opening_relaxed_A": 0.34}, "free_gas": {"bonds_A": ["O–O 1.223"], "moment_muB": {"r²SCAN+rVV10": 2.0, "HSE06+D3(BJ)": 2.0, "rev-vdW-DF2": 2.0, "RPBE+D3(0)": 2.0}}, "outcome": "There is no barrier to give, as no path gave a reliable top. On the quicker settings the roughly relaxed images of one rise to about +0.27 eV from the free gas, though they may have skipped a higher point, or lie over a lower way. The search met a minimum in which the gas has broken, 8.75 eV under the free gas in r²SCAN+rVV10, which includes any change in the sheet's own form. The barrier to that wasn't calculated.", "energies": {"well_over_the_free_gas_eV": {"r²SCAN+rVV10": -0.124, "HSE06+D3(BJ)": -0.085, "rev-vdW-DF2": -0.111, "RPBE+D3(0)": -0.082}, "bonded_minimum_over_the_free_gas_eV": {"r²SCAN+rVV10": -8.75, "HSE06+D3(BJ)": -8.93, "rev-vdW-DF2": -8.3, "RPBE+D3(0)": -7.64}}, "agreement": {"well_over_the_free_gas": "The 4 functionals span 0.042 eV (34% of r²SCAN+rVV10's value), and agree on the sign."}, "well": {"height_A": 2.95, "from_the_axis_A": 0.52, "tilt_degrees": 80, "own_bonds_A": ["O–O 1.224"], "closest_contacts_A": ["O to N 3.17", "O to B 3.34", "O to B 3.36", "O to B 3.43", "O to N 3.32", "O to N 3.41"], "bader_charge_e": -0.02, "largest_move_of_a_sheet_atom_A": 0.02, "cell_moment_muB": {"r²SCAN+rVV10": 2.0, "HSE06+D3(BJ)": 2.0, "rev-vdW-DF2": 2.0, "RPBE+D3(0)": 2.0}, "gap_between_the_cells_levels_at_Γ_eV": {"r²SCAN+rVV10": 1.92, "HSE06+D3(BJ)": 3.14}}, "bonded_minimum": {"height_A": -0.15, "from_the_axis_A": 0.04, "tilt_degrees": 50, "own_bonds_A": ["O–O 2.446"], "closest_contacts_A": ["O to B 1.38", "O to B 1.38", "O to N 1.45", "O to N 1.45"], "bader_charge_e": -1.96, "largest_move_of_a_sheet_atom_A": 0.45, "cell_moment_muB": 0, "gap_between_the_cells_levels_at_Γ_eV": {"r²SCAN+rVV10": 4.64, "HSE06+D3(BJ)": 5.4}}, "structures": {"about": "Cartesian positions in Å, from r²SCAN+rVV10, of the guest and then of 24 of the sheet's atoms about its way.", "cell": [[14.99, 0.0, 0.0], [-7.495, 12.982, 0.0], [0.0, 0.0, 14.0]], "empty": ["B -1.98 2.48 0.00", "N -0.88 1.57 0.00", "N -1.92 3.93 0.01", "B 1.91 -3.95 0.01", "B 0.84 -1.61 0.00", "N 1.96 -2.52 0.01", "B 1.81 0.07 0.00", "N 3.16 -0.43 0.00", "B 0.48 2.24 -0.01", "N 1.76 1.56 -0.01", "N 0.55 3.78 -0.01", "B 3.23 -1.86 0.01", "B 3.02 2.39 -0.01", "N -4.36 -0.31 0.00", "B -3.05 -3.85 -0.01", "N -1.82 -4.58 -0.01", "B -4.31 -1.74 -0.01", "N -3.00 -2.36 -0.01", "B -3.14 0.48 0.00", "N -1.80 -0.02 -0.01", "N -3.26 1.88 0.01", "B -0.56 -3.82 -0.01", "B -1.70 -1.53 -0.01", "N -0.47 -2.30 -0.01"], "well": ["O -1.07 -0.35 3.04", "O 0.04 0.13 2.84", "B -1.98 2.48 0.01", "N -0.88 1.57 -0.01", "N -1.92 3.93 0.02", "B 1.91 -3.95 0.01", "B 0.84 -1.61 -0.01", "N 1.96 -2.52 0.00", "B 1.81 0.07 -0.01", "N 3.16 -0.43 -0.01", "B 0.48 2.24 -0.02", "N 1.76 1.56 -0.02", "N 0.55 3.78 -0.01", "B 3.23 -1.86 0.00", "B 3.02 2.39 -0.02", "N -4.36 -0.31 0.00", "B -3.05 -3.85 -0.01", "N -1.82 -4.58 -0.01", "B -4.31 -1.74 -0.01", "N -3.00 -2.36 -0.01", "B -3.14 0.48 0.00", "N -1.80 -0.02 -0.03", "N -3.26 1.88 0.03", "B -0.56 -3.82 -0.01", "B -1.70 -1.53 -0.02", "N -0.47 -2.30 -0.01"], "bonded_minimum": ["O -0.85 0.49 -0.93", "O 0.78 -0.45 0.64", "B -1.93 2.54 -0.32", "N -0.70 1.81 -0.33", "N -1.90 3.97 -0.15", "B 1.89 -3.97 0.14", "B 0.69 -1.79 0.35", "N 1.92 -2.54 0.25", "B 1.90 0.30 0.35", "N 3.16 -0.39 0.25", "B 0.59 2.43 -0.07", "N 1.84 1.73 0.12", "N 0.60 3.90 -0.02", "B 3.17 -1.83 0.24", "B 3.09 2.49 0.09", "N -4.38 -0.34 -0.15", "B -3.10 -3.93 0.03", "N -1.86 -4.65 0.05", "B -4.35 -1.78 -0.06", "N -3.08 -2.47 -0.02", "B -3.17 0.40 -0.32", "N -1.92 -0.30 -0.33", "N -3.17 1.83 -0.43", "B -0.61 -3.92 0.10", "B -1.81 -1.73 -0.07", "N -0.58 -2.46 0.12"]}, "run_times": ["r²SCAN+rVV10 relaxations of the perfect sheet's unit in VASP, at eight lattice constants (2 atoms): 412 s on 8 vCPUs (AMD EPYC).", "r²SCAN+rVV10 relaxation in VASP, with any trials of other spin states, 6 runs (70 to 72 atoms): 876 to 10,033 s each on 16 vCPUs (AMD EPYC, Intel Xeon).", "r²SCAN+rVV10 relaxation in VASP, with any trials of other spin states (2 atoms): 500 s on 8 vCPUs (AMD EPYC).", "a search for resting places and paths, by the learned potential PET-MAD-S 1.6 (72 atoms): 1,924 s on 8 vCPUs (AMD EPYC).", "r²SCAN+rVV10 relaxation of one image across its path, in VASP, 99 runs (72 atoms): 632 to 10,222 s each on 16 vCPUs (AMD EPYC, Intel Xeon).", "r²SCAN+rVV10 search for the lowest crossing of two spin states, in VASP, 5 runs (72 atoms): 9,245 to 18,255 s each on 16 vCPUs (AMD EPYC, Intel Xeon).", "r²SCAN+rVV10 search for a saddle in VASP, which didn't settle, 5 runs (72 atoms): 5,767 to 25,779 s each on 16 vCPUs (AMD EPYC, Intel Xeon).", "r²SCAN+rVV10 search for a saddle in VASP, with the guest's vibrations and any trials of other spin states there (72 atoms): 12,344 s on 16 vCPUs (Intel Xeon).", "single points in VASP, with any trials of other spin states, by r²SCAN+rVV10, rev-vdW-DF2, RPBE+D3(0), 3 runs (70 to 72 atoms): 708 to 3,489 s each on 16 vCPUs (Intel Xeon).", "single points in VASP, with any trials of other spin states, by r²SCAN+rVV10, HSE06+D3(BJ), 3 runs (70 to 72 atoms): 473 to 2,409 s each on 32 vCPUs (AMD EPYC).", "the guest's vibrations by finite differences, in r²SCAN+rVV10, in VASP (2 atoms): 1,235 s on 8 vCPUs (AMD EPYC).", "single points in VASP, with any trials of other spin states, by r²SCAN+rVV10, rev-vdW-DF2, RPBE+D3(0) (2 atoms): 375 s on 8 vCPUs (AMD EPYC).", "single points in VASP, with any trials of other spin states, by r²SCAN+rVV10, HSE06+D3(BJ) (2 atoms): 446 s on 8 vCPUs (AMD EPYC).", "single points in VASP, with any trials of other spin states, by r²SCAN+rVV10 (2 atoms): 155 s on 8 vCPUs (AMD EPYC)."]}